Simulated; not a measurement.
{"formula": "Ba9Ca3Mo4N16", "space_group": "P2_1", "property": "electric field gradients and quadrupole couplings", "method": {"name": "r²SCAN", "program": "dft", "known_error": "In our tests on 74 crystals, 83 quadrupole couplings of various elements lay typically 10% from the measured ones, and within 25% four times in five, though small ones can be far off."}, "notes": ["The gradients are for atoms at rest. Vzz is the tensor's principal value of largest size. A coupling is the size of eQVzz/h, for the isotope's tabulated quadrupole moment Q (Stone, IAEA, INDC(NDS)-0833, 2021). A site's number counts its element's sites in the structure's order.", "The remaining notes are on the crystal's structure and ground state.", "The gap in r²SCAN is typically 20 to 30% too narrow, by our tests."], "caution": "Some of these results are doubtful; see the notes after them.", "structure": {"cell": {"a": 10.038, "b": 10.481, "c": 12.045, "beta": 89.71}, "sites": [["Ba", "2a", 0.0441, 0, 0.1153], ["Ba", "2a", 0.0591, 0.4979, 0.3806], ["Ba", "2a", 0.125, 0.7039, 0.6458], ["Ba", "2a", 0.1328, 0.192, 0.8541], ["Ba", "2a", 0.2144, 0.1049, 0.3905], ["Ba", "2a", 0.3707, 0.2772, 0.1405], ["Ba", "2a", 0.3668, 0.7564, 0.3548], ["Ba", "2a", 0.4467, 0.4693, 0.8807], ["Ba", "2a", 0.4431, 0.9649, 0.6167], ["Ca", "2a", 0.2171, 0.6209, 0.1023], ["Ca", "2a", 0.2911, 0.3541, 0.6076], ["Ca", "2a", 0.2819, 0.8494, 0.8983], ["Mo", "2a", 0.0338, 0.3329, 0.1149], ["Mo", "2a", 0.0296, 0.8209, 0.3744], ["Mo", "2a", 0.4498, 0.6379, 0.6175], ["Mo", "2a", 0.4673, 0.1382, 0.8789], ["N", "2a", 0.0689, 0.4507, 0.6912], ["N", "2a", 0.0783, 0.9421, 0.8064], ["N", "2a", 0.0778, 0.7345, 0.9744], ["N", "2a", 0.0921, 0.2168, 0.5538], ["N", "2a", 0.1196, 0.2253, 0.2127], ["N", "2a", 0.1181, 0.7216, 0.2681], ["N", "2a", 0.165, 0.412, 0.0268], ["N", "2a", 0.1548, 0.8799, 0.4764], ["N", "2a", 0.3196, 0.5681, 0.5257], ["N", "2a", 0.3389, 0.0598, 0.9687], ["N", "2a", 0.3734, 0.7417, 0.7275], ["N", "2a", 0.3812, 0.2439, 0.7772], ["N", "2a", 0.4201, 0.5259, 0.1971], ["N", "2a", 0.4235, 0.7389, 0.0309], ["N", "2a", 0.4391, 0.2414, 0.4699], ["N", "2a", 0.4506, 0.008, 0.3194]], "relaxed_in": "r²SCAN", "starting_structure": "a calculated one from the Materials Project"}, "values": {"sites": {"Ba1": {"Vzz_1e21_V_per_m2": -10.3, "asymmetry": 0.63, "isotope": "137Ba", "quadrupole_coupling_size_MHz": 58.8, "highest_NQR_line_MHz": 31.3}, "Ba2": {"Vzz_1e21_V_per_m2": 6.43, "asymmetry": 0.83, "isotope": "137Ba", "quadrupole_coupling_size_MHz": 36.7, "highest_NQR_line_MHz": 20.3}, "Ba3": {"Vzz_1e21_V_per_m2": -10.3, "asymmetry": 0.83, "isotope": "137Ba", "quadrupole_coupling_size_MHz": 58.7, "highest_NQR_line_MHz": 32.5}, "Ba4": {"Vzz_1e21_V_per_m2": -12.7, "asymmetry": 0.45, "isotope": "137Ba", "quadrupole_coupling_size_MHz": 72.2, "highest_NQR_line_MHz": 37.3}, "Ba5": {"Vzz_1e21_V_per_m2": 8.63, "asymmetry": 0.18, "isotope": "137Ba", "quadrupole_coupling_size_MHz": 49.3, "highest_NQR_line_MHz": 24.8}, "Ba6": {"Vzz_1e21_V_per_m2": -12.5, "asymmetry": 0.86, "isotope": "137Ba", "quadrupole_coupling_size_MHz": 71.1, "highest_NQR_line_MHz": 39.7}, "Ba7": {"Vzz_1e21_V_per_m2": -11.9, "asymmetry": 0.37, "isotope": "137Ba", "quadrupole_coupling_size_MHz": 68.0, "highest_NQR_line_MHz": 34.8}, "Ba8": {"Vzz_1e21_V_per_m2": -10.3, "asymmetry": 0.55, "isotope": "137Ba", "quadrupole_coupling_size_MHz": 58.5, "highest_NQR_line_MHz": 30.7}, "Ba9": {"Vzz_1e21_V_per_m2": 8.02, "asymmetry": 0.35, "isotope": "137Ba", "quadrupole_coupling_size_MHz": 45.8, "highest_NQR_line_MHz": 23.3}, "Ca1": {"Vzz_1e21_V_per_m2": 2.67, "asymmetry": 0.8, "isotope": "43Ca", "quadrupole_coupling_size_MHz": 2.64, "highest_NQR_line_MHz": 0.526}, "Ca2": {"Vzz_1e21_V_per_m2": 2.08, "asymmetry": 0.75, "isotope": "43Ca", "quadrupole_coupling_size_MHz": 2.05, "highest_NQR_line_MHz": 0.414}, "Ca3": {"Vzz_1e21_V_per_m2": 2.68, "asymmetry": 0.75, "isotope": "43Ca", "quadrupole_coupling_size_MHz": 2.64, "highest_NQR_line_MHz": 0.532}, "Mo1": {"Vzz_1e21_V_per_m2": -5.25, "asymmetry": 0.16, "isotope": "95Mo", "quadrupole_coupling_size_MHz": 2.79, "highest_NQR_line_MHz": 0.833}, "Mo2": {"Vzz_1e21_V_per_m2": -3.78, "asymmetry": 0.55, "isotope": "95Mo", "quadrupole_coupling_size_MHz": 2.01, "highest_NQR_line_MHz": 0.572}, "Mo3": {"Vzz_1e21_V_per_m2": -1.57, "asymmetry": 0.87, "isotope": "95Mo", "quadrupole_coupling_size_MHz": 0.834, "highest_NQR_line_MHz": 0.225}, "Mo4": {"Vzz_1e21_V_per_m2": -4.28, "asymmetry": 0.44, "isotope": "95Mo", "quadrupole_coupling_size_MHz": 2.28, "highest_NQR_line_MHz": 0.659}, "N1": {"Vzz_1e21_V_per_m2": -2.19, "asymmetry": 0.78, "Vzz_axis": "at 14° to its shortest bond (to Mo)", "isotope": "14N", "quadrupole_coupling_size_MHz": 1.08, "highest_NQR_line_MHz": 1.02}, "N2": {"Vzz_1e21_V_per_m2": -1.96, "asymmetry": 0.85, "Vzz_axis": "at 23° to its shortest bond (to Mo)", "isotope": "14N", "quadrupole_coupling_size_MHz": 0.968, "highest_NQR_line_MHz": 0.932}, "N3": {"Vzz_1e21_V_per_m2": -2.11, "asymmetry": 0.79, "Vzz_axis": "towards a neighbouring Mo", "isotope": "14N", "quadrupole_coupling_size_MHz": 1.04, "highest_NQR_line_MHz": 0.989}, "N4": {"Vzz_1e21_V_per_m2": -2.49, "asymmetry": 0.66, "Vzz_axis": "towards a neighbouring Mo", "isotope": "14N", "quadrupole_coupling_size_MHz": 1.23, "highest_NQR_line_MHz": 1.13}, "N5": {"Vzz_1e21_V_per_m2": 1.71, "asymmetry": 0.97, "isotope": "14N", "quadrupole_coupling_size_MHz": 0.844, "highest_NQR_line_MHz": 0.838}, "N6": {"Vzz_1e21_V_per_m2": 1.78, "asymmetry": 0.69, "Vzz_axis": "at 85° to its shortest bond (to Mo)", "isotope": "14N", "quadrupole_coupling_size_MHz": 0.88, "highest_NQR_line_MHz": 0.812}, "N7": {"Vzz_1e21_V_per_m2": -1.47, "asymmetry": 0.32, "Vzz_axis": "at 33° to its shortest bond (to Mo)", "isotope": "14N", "quadrupole_coupling_size_MHz": 0.727, "highest_NQR_line_MHz": 0.604}, "N8": {"Vzz_1e21_V_per_m2": 1.15, "asymmetry": 0.53, "Vzz_axis": "at 81° to its shortest bond (to Mo)", "isotope": "14N", "quadrupole_coupling_size_MHz": 0.57, "highest_NQR_line_MHz": 0.504}, "N9": {"Vzz_1e21_V_per_m2": 1.22, "asymmetry": 0.57, "Vzz_axis": "at 79° to its shortest bond (to Mo)", "isotope": "14N", "quadrupole_coupling_size_MHz": 0.604, "highest_NQR_line_MHz": 0.539}, "N10": {"Vzz_1e21_V_per_m2": -1.5, "asymmetry": 0.37, "Vzz_axis": "at 31° to its shortest bond (to Mo)", "isotope": "14N", "quadrupole_coupling_size_MHz": 0.741, "highest_NQR_line_MHz": 0.624}, "N11": {"Vzz_1e21_V_per_m2": -1.47, "asymmetry": 0.99, "isotope": "14N", "quadrupole_coupling_size_MHz": 0.729, "highest_NQR_line_MHz": 0.727}, "N12": {"Vzz_1e21_V_per_m2": 1.55, "asymmetry": 0.58, "Vzz_axis": "at 88° to its shortest bond (to Mo)", "isotope": "14N", "quadrupole_coupling_size_MHz": 0.768, "highest_NQR_line_MHz": 0.688}, "N13": {"Vzz_1e21_V_per_m2": -1.82, "asymmetry": 0.76, "Vzz_axis": "at 25° to its shortest bond (to Mo)", "isotope": "14N", "quadrupole_coupling_size_MHz": 0.899, "highest_NQR_line_MHz": 0.845}, "N14": {"Vzz_1e21_V_per_m2": -1.96, "asymmetry": 0.74, "Vzz_axis": "towards a neighbouring Mo", "isotope": "14N", "quadrupole_coupling_size_MHz": 0.968, "highest_NQR_line_MHz": 0.904}, "N15": {"Vzz_1e21_V_per_m2": -1.69, "asymmetry": 0.72, "Vzz_axis": "towards a neighbouring Mo", "isotope": "14N", "quadrupole_coupling_size_MHz": 0.835, "highest_NQR_line_MHz": 0.778}, "N16": {"Vzz_1e21_V_per_m2": -1.98, "asymmetry": 0.69, "Vzz_axis": "towards a neighbouring Mo", "isotope": "14N", "quadrupole_coupling_size_MHz": 0.978, "highest_NQR_line_MHz": 0.902}}}, "ground_state": {"method": "r²SCAN", "program": "dft", "energy_above_hull_meV_per_atom": 8, "magnetic_order": "none"}, "notes_on_the_results": {"notes": ["By Löwdin's projections, N1's p orbital along the axis of Vzz holds 1.38 electrons, and the two across it 1.37 each on average; N3's p orbital along the axis of Vzz holds 1.39 electrons, and the two across it 1.39 each on average; N4's p orbital along the axis of Vzz holds 1.37 electrons, and the two across it 1.38 each on average. These counts move charge from anions to cations, so they compare only between sites with like neighbours, and to about 0.03 electron. In our tests an imbalance of under 0.2 electron followed the gradient poorly.", "Where the asymmetry is near 1, Vzz's sign and axis say little."]}, "run_times": {"this_property": ["r²SCAN single point with electric field gradients (64 atoms, 36 k-points): 51 s on 16 vCPUs (AMD EPYC).", "r²SCAN single point (64 atoms, 36 k-points): 95 s on 16 vCPUs (AMD EPYC).", "Together these used 39 vCPU-minutes."]}}